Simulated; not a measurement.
{"formula": "SrIrO3", "space_group": "Pnma", "property": "magnetic ground state among collinear orders", "method": {"name": "r²SCAN", "program": "dft", "known_error": "On oxides and halides that come out as metals without a U in our tests, it told rightly whether a magnet has a net moment or is an antiferromagnet in 25 of 44, and gave moments to 32 of 38 that have no magnetic order. Its competing phases and elements may have used one too. Put on one zero, their energies agreed within 0.13 meV per atom in nine of ten, but about one magnetic run in fifty ended in another state."}, "notes": ["The moments are spins alone, and a site's is that within a sphere whose radius is about 0.4 of its atom's shortest bond. That holds only a third to three quarters of a 4d or 5d ion's spin.", "A label such as O1 counts that element's sites, in the structure's order.", "The values with spin–orbit coupling rest on a further run, with no atom moved and the spins started along c. All the others leave it out.", "A real form can lie above another if it is made at high pressure or temperature. DFT can also misrank two forms, as r²SCAN puts rutile above anatase, and hcp Co above bcc.", "Without a U, r²SCAN can turn an insulating oxide or halide with moments into a metal.", "r²SCAN can give a metal moments that are too large, or that the real one lacks, and can choose the wrong order."], "caution": "Some of these results are doubtful; see the notes after them.", "values": {"magnetic_order": "ferromagnetic", "kind_of_order_is_decided_in_this_method": true, "net_moment_μB_per_formula_unit": 0.99, "magnetisation_T": 0.19, "site_moments_μB": {"Ir": 0.46, "O1": 0.12, "O2": 0.11}, "spin_polarisation_at_fermi_level_percent": -87, "with_spin_orbit": {"sizes_of_spin_moments_μB": {"Ir": 0.0}, "net_spin_moment_μB_per_formula_unit": 0.0}, "without_it_on_the_same_k_points": {"sizes_of_spin_moments_μB": {"Ir": 0.47}, "net_spin_moment_μB_per_formula_unit": 1.0}, "list_of_orders": [{"order": "parallel spins", "energy_meV_per_magnetic_atom": 0}, {"order": "spins opposed in 1/6 of the Ir–Ir pairs at 3.95 Å and 1/3 at 5.58 Å", "energy_meV_per_magnetic_atom": 10.2}, {"order": "spins opposed in none of the Ir–Ir pairs at 3.95 Å and all at 5.58 Å (0.4 μB on only half of the Ir)", "energy_meV_per_magnetic_atom": 14.8}, {"order": "spins opposed in 1/3 of the Ir–Ir pairs at 3.95 Å and half at 5.58 Å (0.4 μB on Ir)", "energy_meV_per_magnetic_atom": 20}, {"order": "spins opposed in all of the Ir–Ir pairs at 3.95 Å and all at 5.58 Å (0.3 μB on only half of the Ir)", "energy_meV_per_magnetic_atom": 30}]}, "structure": {"cell": {"a": 5.594, "b": 7.883, "c": 5.581}, "sites": [["Sr", "4c", 0.0381, 0.25, 0.4932], ["Ir", "4a", 0, 0, 0], ["O", "4c", 0.4874, 0.25, 0.5751], ["O", "8d", 0.208, 0.5385, 0.7078]], "relaxed_in": "r²SCAN", "starting_structure": "a calculated one from the Materials Project"}, "measured": ["Measurements find no magnetic order, down to a low temperature, from the magnetic susceptibility, on a polycrystal (Pallecchi et al., arXiv:1601.05667, 2016)."], "ground_state": {"method": "r²SCAN", "program": "dft", "energy_above_hull_meV_per_atom": 50}, "notes_on_the_results": {"notes": ["By their coarse meshes of k-points, the list's energies can be several meV off.", "The polarisation is averaged over about 0.1 eV, and is negative since it favours the minority spin.", "The crystal lies 50 meV per atom above another structure of this formula, one built by analogy with a form of CaIrO₃, in space group Cmcm.", "The pairs that O bridges at over 140° are Ir–O–Ir at 3.95 Å (154 to 156°).", "This is the lowest state found from 17 collinear starts. The list's distances and energies, per Ir, are from rougher runs with fewer k-points, on the structure relaxed from parallel spins. With the two compared states relaxed and with the full k-points, the best other state of short period lies 17.6 meV per Ir higher. An order that turns over less often, as with two layers up and two down, lies closer to parallel spins, at +8.9 meV per Ir with the full k-points, but isn't counted as the best other state. The list leaves out further states, from +21 up.", "The majority spin has a gap of 1.12 eV, with the Fermi level within 0.05 eV of its lower edge.", "Its states at the Fermi level have no value with spin–orbit coupling, since the ground state and the further runs with it and without it don't all have the same net moment, which may or may not be the coupling's doing.", "The moments vanish in a run with spin–orbit coupling, so the magnetic order that is given may exist only without it."]}}